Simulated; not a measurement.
{"formula": "BaLaAuTeS2", "space_group": "Cmcm", "property": "phonon spectrum", "method": {"name": "harmonic phonons by finite displacements in r²SCAN+rVV10", "program": "Our DFT code for the forces and phonopy 4.13 for the interpolation, with our own scripts for the force constants and sums", "known_error": "In our tests of r²SCAN, 11 of 136 crystals with a measured structure had an imaginary mode, and in 7 crystals whose lowest mode was at 20i to 73i cm⁻¹, VASP's lay within 9 cm⁻¹ of it."}, "notes": ["The force constants are from frozen waves at 6 distinct wavevectors, on a superlattice that is at least 8 Å across.", "The LO–TO splitting is from Born charges and ε∞ found by perturbation theory in our DFT code with r²SCAN.", "The optical frequencies at Γ are without the shift of the longitudinal modes.", "The zone's boundary is listed only where a wave doubles the cell.", "The dispersion's lines are in the reciprocal axes of the conventional cell, and run from Γ up to the wave that doubles the primitive cell. A point with * is interpolated, which is least sure for the lowest branches, and can make a real mode imaginary. At ζ = 0 the longitudinal modes have their shift for that direction. On a superlattice under 10 Å across, a low mode with * can be off by half or more, as one was in our test of HfVGe.", "A negative frequency is an imaginary one.", "Wavevectors q are in the reciprocal axes of the conventional cell. After ≡ comes the shortest equivalent one.", "The values leave out spin–orbit coupling.", "The remaining notes are on the crystal's structure and ground state.", "The gap in r²SCAN+rVV10 is typically 20 to 30% too narrow, by our tests."], "caution": "Some of these results are doubtful; see the notes after them.", "structure": {"cell": {"a": 4.263, "b": 14.684, "c": 11.426}, "sites": [["Ba", "4c", 0, 0.2158, 0.25], ["La", "4a", 0, 0, 0], ["Au", "4c", 0, 0.5202, 0.25], ["Te", "4c", 0, 0.8991, 0.25], ["S", "8f", 0, 0.3762, 0.5737]], "relaxed_in": "r²SCAN+rVV10", "starting_structure": "a calculated one from the Open Quantum Materials Database"}, "values": {"has_imaginary_modes": true, "most_imaginary_frequency_cm-1": -23, "most_imaginary_at": "q = (1, 0, 0) ≡ (0, 1, 0)", "highest_frequency_cm-1": 255, "optical_frequencies_at_gamma_cm-1": [22, 25, 32, 41, 43, 45, 58, 62, 68, 69, 80, 90, 104, 106, 108, 115, 116, 119, 130, 130, 147, 166, 171, 176, 186, 188, 212, 221, 223, 231, 232, 240, 250], "highest_longitudinal_frequency_at_gamma_cm-1": 255, "frequencies_at_zone_boundary_cm-1": {"q = (1, 0, 0) ≡ (0, 1, 0)": [-23, 26, 28, 30, 42, 43, 44, 48, 51, 58, 59, 60, 69, 73, 83, 93, 107, 110, 113, 115, 130, 139, 141, 145, 167, 172, 176, 186, 188, 206, 225, 225, 232, 235, 247, 252], "q = (0, 0, 1/2)": [-13, -13, 21, 21, 37, 37, 42, 42, 53, 53, 67, 67, 76, 76, 84, 84, 110, 110, 115, 115, 128, 128, 144, 144, 168, 168, 187, 187, 216, 216, 224, 224, 232, 232, 247, 247], "q = (1, 0, 1/2) ≡ (0, 1, 1/2)": [28, 28, 33, 33, 42, 42, 46, 46, 50, 50, 64, 64, 72, 72, 78, 78, 108, 108, 114, 114, 140, 140, 141, 141, 169, 169, 187, 187, 196, 196, 225, 225, 234, 234, 247, 247], "q = (1/2, 1/2, 1/2)": [36, 36, 39, 39, 49, 49, 55, 55, 66, 66, 81, 81, 89, 89, 100, 100, 120, 120, 132, 132, 138, 138, 146, 146, 181, 181, 190, 190, 196, 196, 221, 221, 235, 235, 236, 236], "q = (1/2, 1/2, 0)": [36, 36, 38, 39, 43, 47, 50, 53, 56, 78, 82, 83, 87, 94, 104, 106, 110, 120, 128, 131, 134, 140, 144, 148, 179, 183, 184, 195, 196, 199, 220, 222, 228, 234, 236, 241]}, "dispersion_cm-1": {"(ζ, 0, 0)": {"ζ = 0": [0, 0, 0, 22, 25, 32, 41, 43, 45, 58, 62, 68, 69, 80, 90, 104, 106, 108, 115, 119, 124, 130, 130, 147, 166, 176, 186, 188, 212, 221, 223, 231, 232, 240, 241, 250], "ζ = 1/2*": [36, 37, 38, 39, 43, 46, 49, 53, 56, 79, 82, 83, 87, 96, 98, 104, 118, 120, 126, 128, 137, 139, 144, 148, 179, 183, 184, 193, 198, 198, 220, 222, 228, 235, 235, 241], "ζ = 1": [-23, 26, 28, 30, 42, 43, 44, 48, 51, 58, 59, 60, 69, 73, 83, 93, 107, 110, 113, 115, 130, 139, 141, 145, 167, 172, 176, 186, 188, 206, 225, 225, 232, 235, 247, 252]}, "(0, ζ, 0)": {"ζ = 0": [0, 0, 0, 22, 25, 32, 41, 43, 45, 58, 62, 68, 69, 80, 90, 106, 108, 114, 115, 116, 122, 130, 130, 158, 166, 171, 176, 186, 188, 212, 221, 231, 232, 240, 250, 255], "ζ = 1/2*": [-17, 22, 25, 26, 32, 35, 43, 44, 44, 58, 61, 67, 69, 77, 81, 107, 108, 108, 114, 115, 127, 130, 137, 154, 166, 171, 176, 186, 188, 209, 224, 229, 231, 237, 249, 253], "ζ = 1": [-23, 26, 28, 30, 42, 43, 44, 48, 51, 58, 59, 60, 69, 73, 83, 93, 107, 110, 113, 115, 130, 139, 141, 145, 167, 172, 176, 186, 188, 206, 225, 225, 232, 235, 247, 252]}, "(0, 0, ζ)": {"ζ = 0": [0, 0, 0, 24, 25, 32, 41, 43, 46, 58, 62, 68, 69, 80, 90, 104, 106, 108, 115, 116, 119, 130, 144, 147, 166, 171, 186, 188, 212, 214, 223, 231, 232, 236, 240, 250], "ζ = 1/4*": [-11, 11, 13, 24, 26, 34, 41, 47, 49, 52, 58, 72, 73, 79, 88, 91, 108, 111, 115, 116, 123, 130, 144, 146, 167, 170, 186, 188, 214, 215, 222, 230, 231, 233, 243, 249], "ζ = 5/12*": [-14, -10, 19, 22, 34, 39, 39, 45, 51, 54, 60, 72, 75, 77, 83, 85, 109, 111, 115, 115, 126, 129, 144, 145, 168, 169, 187, 187, 216, 216, 222, 226, 232, 233, 246, 248], "ζ = 1/2": [-13, -13, 21, 21, 37, 37, 42, 42, 53, 53, 67, 67, 76, 76, 84, 84, 110, 110, 115, 115, 128, 128, 144, 144, 168, 168, 187, 187, 216, 216, 224, 224, 232, 232, 247, 247]}}, "density_of_states": {"bin_width_cm-1": 20, "percent_of_modes": [1, 11, 14, 8, 9, 9, 11, 4, 2, 11, 6, 12, 3], "percent_imaginary": 0.2}, "mean_frequency_cm-1": null, "zero_point_energy_meV_per_atom": null, "vibrational_entropy_J_per_K_mol_atoms": null, "isochoric_heat_capacity_J_per_K_mol_atoms": null}, "ground_state": {"method": "r²SCAN+rVV10", "program": "our DFT code", "energy_above_hull_meV_per_atom": 115, "magnetic_order": "none"}, "notes_on_the_results": {"notes": ["There are imaginary modes at 2 of the 6 wavevectors that were calculated. The lowest calculated mode is 23i cm⁻¹ at the zone-boundary point q = (1, 0, 0) ≡ (0, 1, 0). It has 29% of its kinetic energy on Ba, 22% on La, 20% on Te, 17% on Au and 11% on S, and moves the atoms mostly along c. Ba moves furthest. So the crystal would probably distort at 0 K, unless zero-point motion prevents it. Heat can make such a structure stable, which harmonic phonons can't show.", "The sums over the modes don't count as values, since they need every mode to be real. With every imaginary mode, which is 0.2% of all, taken as a real one of the same size, the sums over the zone give a mean frequency of 125 cm⁻¹, a zero-point energy of 23.2 meV per atom, and at 298 K an entropy of 43.0 and a heat capacity of 24.0 J/(K·mol of atoms). The lowest gap in the spectrum runs from 158 to 166 cm⁻¹."]}, "run_times": {"this_property": ["Our DFT code, r²SCAN+rVV10 single point (12 atoms, 96 k-points): 13 s on 4 vCPUs (AMD EPYC).", "Our DFT code, r²SCAN+rVV10 single point, 55 runs: from 10 s (12 atoms, 96 k-points) to 1.8 min (24 atoms, 48 k-points) on 16 vCPUs, summing to 27 min.", "Our DFT code, r²SCAN DFPT permittivity and Born charges with their ground state (12 atoms, 80 k-points, 240-point k-mesh for the density and further k-points of its own for the field's response): 87 s on 16 vCPUs (AMD EPYC).", "phonopy, phonon spectrum and thermal properties from given force constants (12 atoms): 5 s on 4 vCPUs (Intel Xeon).", "phonopy, phonon density of states from given force constants (12 atoms): 2 s on 4 vCPUs (Intel Xeon).", "phonopy, phonon dispersion from given force constants (12 atoms): 2 s on 4 vCPUs (Intel Xeon).", "Together these used 7.6 vCPU-hours."]}}